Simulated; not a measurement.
{"formula": "Cu3NbSe2S2", "space_group": "Cmm2", "property": "phonon spectrum", "method": {"name": "harmonic phonons by finite displacements in r²SCAN", "program": "The DFT code for the forces and phonopy 4.13 for the interpolation, with our own scripts for the force constants and sums", "known_error": "In our tests of r²SCAN on insulators without moments, the highest optical frequency at Γ, without any longitudinal shift, was typically 1.3% from the measured one (91 crystals) and the entropy at 298 K 1.2% (62), with nine in ten within about 6 and 4%, but one soft polar mode was 30% too low."}, "notes": ["The force constants are from frozen waves at 6 distinct wavevectors, on a superlattice that is at least 11 Å across.", "The LO–TO splitting is from Born charges and ε∞ found by perturbation theory with r²SCAN.", "The optical frequencies at Γ are without the shift of the longitudinal modes.", "The sums over the modes are given whether or not the crystal survives to each temperature, and leave out anharmonicity and thermal expansion.", "An instability between the calculated wavevectors could be missed, as could a weak one to a uniform strain.", "The Debye temperature is that of a Debye spectrum with the same mean frequency, and can lie far from the usual one, which rests on the sound waves.", "The dispersion's lines are in the reciprocal axes of the conventional cell, and run from Γ up to the wave that doubles the primitive cell. A point with * is interpolated, which is least sure for the lowest branches, and can make a real mode imaginary. At ζ = 0 the longitudinal modes have their shift for that direction.", "Wavevectors q are in the reciprocal axes of the conventional cell.", "The remaining notes are on the crystal's structure and ground state.", "r²SCAN puts Cu's and Ag's filled d levels too high, so such a compound's gap is typically 0.6 to 1.1 eV too narrow, and can close."], "values": {"has_imaginary_modes": false, "highest_frequency_cm-1": 432, "optical_frequencies_at_gamma_cm-1": [81, 83, 85, 126, 130, 134, 158, 158, 161, 161, 168, 180, 183, 241, 253, 259, 261, 290, 327, 417, 423], "highest_longitudinal_frequency_at_gamma_cm-1": 432, "frequencies_at_zone_boundary_cm-1": {"q = (1, 0, 0)": [42, 67, 72, 77, 88, 93, 128, 132, 143, 154, 157, 165, 166, 168, 170, 183, 246, 249, 260, 263, 289, 330, 419, 427], "q = (0, 0, 1/2)": [42, 45, 69, 77, 83, 87, 123, 132, 143, 150, 155, 158, 163, 173, 183, 185, 241, 254, 254, 261, 293, 326, 421, 422], "q = (1/2, 1/2, 1/2)": [42, 67, 75, 76, 90, 91, 130, 130, 145, 146, 152, 163, 170, 172, 179, 184, 241, 253, 258, 260, 291, 329, 420, 426], "q = (1/2, 1/2, 0)": [44, 46, 72, 72, 83, 88, 128, 129, 145, 149, 160, 163, 165, 167, 176, 181, 243, 253, 258, 261, 288, 329, 417, 425], "q = (1, 0, 1/2)": [44, 46, 47, 94, 97, 102, 127, 129, 147, 150, 155, 168, 168, 172, 176, 185, 243, 249, 260, 266, 291, 332, 423, 431]}, "dispersion_cm-1": {"(ζ, 0, 0)": {"ζ = 0": [0, 0, 0, 81, 83, 85, 126, 130, 134, 158, 158, 161, 161, 168, 180, 183, 241, 253, 259, 261, 290, 332, 417, 423], "ζ = 1/4*": [20, 28, 41, 81, 82, 84, 127, 130, 134, 157, 157, 161, 162, 169, 180, 181, 241, 254, 259, 260, 289, 331, 417, 423], "ζ = 1/2*": [41, 49, 69, 79, 80, 83, 128, 134, 134, 155, 156, 163, 164, 170, 176, 181, 243, 255, 256, 261, 288, 330, 417, 424], "ζ = 3/4*": [49, 58, 75, 78, 87, 87, 128, 133, 140, 154, 156, 164, 167, 170, 170, 182, 245, 251, 259, 262, 288, 330, 418, 426], "ζ = 1": [42, 67, 72, 77, 88, 93, 128, 132, 143, 154, 157, 165, 166, 168, 170, 183, 246, 249, 260, 263, 289, 330, 419, 427]}, "(0, ζ, 0)": {"ζ = 0": [0, 0, 0, 81, 83, 85, 126, 130, 134, 158, 158, 161, 161, 168, 180, 183, 241, 253, 259, 261, 290, 327, 417, 432], "ζ = 1/4*": [22, 28, 39, 79, 81, 85, 127, 130, 135, 154, 160, 161, 162, 168, 179, 184, 241, 252, 260, 261, 290, 328, 417, 430], "ζ = 1/2*": [42, 48, 70, 73, 81, 85, 129, 129, 139, 149, 162, 164, 164, 167, 176, 184, 243, 251, 260, 262, 290, 329, 418, 428], "ζ = 3/4*": [48, 58, 71, 81, 85, 88, 129, 131, 145, 146, 162, 165, 165, 168, 172, 184, 245, 249, 260, 263, 289, 330, 419, 427], "ζ = 1": [42, 67, 72, 77, 88, 93, 128, 132, 143, 154, 157, 165, 166, 168, 170, 183, 246, 249, 260, 263, 289, 330, 419, 427]}, "(0, 0, ζ)": {"ζ = 0": [0, 0, 0, 81, 83, 85, 126, 130, 134, 158, 158, 161, 161, 168, 180, 183, 241, 253, 259, 261, 291, 327, 423, 423], "ζ = 1/8*": [15, 15, 31, 80, 83, 84, 125, 132, 133, 158, 158, 160, 161, 169, 181, 183, 241, 253, 258, 261, 291, 327, 423, 423], "ζ = 1/4*": [28, 28, 58, 76, 82, 85, 124, 133, 135, 157, 157, 158, 162, 171, 183, 183, 241, 253, 257, 261, 292, 327, 422, 422], "ζ = 3/8*": [38, 40, 72, 76, 79, 86, 123, 132, 139, 154, 156, 158, 162, 172, 183, 184, 241, 254, 255, 261, 293, 327, 421, 422], "ζ = 1/2": [42, 45, 69, 77, 83, 87, 123, 132, 143, 150, 155, 158, 163, 173, 183, 185, 241, 254, 254, 261, 293, 326, 421, 422]}}, "density_of_states": {"bin_width_cm-1": 25, "percent_of_modes": [0, 4, 9, 11, 0, 15, 19, 8, 0, 5, 12, 4, 0, 4, 0, 0, 5, 3]}, "mean_frequency_cm-1": 186, "mean_frequency_by_element_cm-1": {"Cu": 130, "Nb": 236, "Se": 159, "S": 272}, "debye_temperature_of_the_mean_frequency_K": 357, "widest_gap_cm-1": 85, "branch_groups": [{"branches": 6, "range_cm-1": [0, 102], "kinetic_energy_percent": {"Cu": 58, "Se": 25}}, {"branches": 10, "range_cm-1": [123, 186], "kinetic_energy_percent": {"Cu": 49, "Se": 35, "Nb": 11}}, {"branches": 4, "range_cm-1": [241, 266], "kinetic_energy_percent": {"S": 84, "Cu": 12}}, {"branches": 1, "range_cm-1": [288, 293], "kinetic_energy_percent": {"Se": 49, "Nb": 28, "S": 19}}, {"branches": 1, "range_cm-1": [326, 332], "kinetic_energy_percent": {"Nb": 58, "Se": 35}}, {"branches": 2, "range_cm-1": [417, 432], "kinetic_energy_percent": {"S": 72, "Nb": 27}}], "zero_point_energy_meV_per_atom": 34.6, "vibrational_free_energy_meV_per_atom": {"50 K": 34, "100 K": 30, "200 K": 11, "298 K": -18, "600 K": -150, "1000 K": -384}, "vibrational_entropy_J_per_K_mol_atoms": {"50 K": 3.9, "100 K": 11.5, "200 K": 24.1, "298 K": 32.9, "600 K": 49.6, "1000 K": 62.1}, "isochoric_heat_capacity_J_per_K_mol_atoms": {"50 K": 7.1, "100 K": 14.8, "200 K": 21.0, "298 K": 23.0, "600 K": 24.4, "1000 K": 24.8}, "isochoric_specific_heat_at_298_K_J_per_g_K": 0.363, "mean_on_site_force_constant_N_per_m": {"Cu": 76, "Nb": 389, "Se": 144, "S": 159}, "rms_displacement_along_one_axis_at_298_K_Å": {"Cu": 0.12, "Nb": 0.078, "Se": 0.099, "S": 0.099}, "rms_displacement_along_one_axis_at_0_K_Å": {"Cu": 0.051, "Nb": 0.034, "Se": 0.043, "S": 0.05}, "rms_displacement_by_axis_at_298_K_Å": {"Cu": {"a": 0.117, "b": 0.122, "c": 0.12}, "Nb": {"a": 0.077, "b": 0.079, "c": 0.079}, "Se": {"a": 0.091, "b": 0.107, "c": 0.1}, "S": {"a": 0.103, "b": 0.094, "c": 0.099}}}, "structure": {"cell": {"a": 7.763, "b": 8.004, "c": 5.568}, "sites": [["Cu", "2a", 0, 0, 0], ["Cu", "4c", 0.25, 0.25, 0.4815], ["Nb", "2a", 0, 0, 0.4952], ["Se", "4d", 0.2585, 0, 0.7445], ["S", "4e", 0, 0.2344, 0.2519]], "relaxed_in": "r²SCAN", "starting_structure": "a calculated one from the Materials Project"}, "ground_state": {"method": "r²SCAN", "program": "dft", "energy_above_hull_meV_per_atom": 0, "magnetic_order": "none"}, "notes_on_the_results": {"notes": ["The zone's boundary is listed only where a wave doubles the cell. The softest mode there has 58% of its kinetic energy on Cu, 32% on Se and 10% on S. Cu moves furthest."]}, "run_times": {"this_property": ["r²SCAN single point, 15 runs (8 atoms, 128 k-points): 19 to 25 s each on 4 vCPUs (AMD EPYC), summing to 5.6 min.", "r²SCAN single point, 49 runs (16 atoms): from 11 s to 21 s (both of those: 64 k-points) on 16 vCPUs (AMD EPYC), summing to 13 min.", "r²SCAN DFPT permittivity and Born charges with their ground state (8 atoms, 96 k-points, further k-points of its own for the field's response): 21 s on 16 vCPUs (AMD EPYC).", "phonopy, phonon spectrum and thermal properties from given force constants (8 atoms): 2 s on 4 vCPUs (AMD EPYC).", "phonopy, phonon density of states from given force constants (8 atoms): 2 s on 4 vCPUs (AMD EPYC).", "phonopy, phonon dispersion from given force constants (8 atoms): 2 s on 4 vCPUs (AMD EPYC).", "Together these used 3.8 vCPU-hours."]}}